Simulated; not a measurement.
{"formula": "NbNi5Zn4", "space_group": "P4/mmm", "property": "plasma frequency and Fermi velocity", "method": {"name": "r²SCAN", "program": "The DFT code and BoltzTraP2 26.3.1", "known_error": "In our tests on 28 metals, its plasma frequencies missed the measured ones by 13% in the median and were mostly too high, most of all in the magnets Fe and FeSn, at 1.7 and 2.6 times the measured."}, "notes": ["BoltzTraP2 interpolated the bands from 429 irreducible k-points. The sums over the Fermi surface are at 300 K, without spin–orbit coupling. The plasma frequency is Drude's, unscreened. All electrons are taken to have one mean free path λ, which isn't calculated. Correlations that make electrons heavier are left out."], "structure": {"cell": {"a": 2.723, "c": 16.267}, "sites": [["Nb", "1a", 0, 0, 0], ["Ni", "1d", 0.5, 0.5, 0.5], ["Ni", "2h", 0.5, 0.5, 0.1152], ["Ni", "2h", 0.5, 0.5, 0.3074], ["Zn", "2g", 0, 0, 0.2115], ["Zn", "2g", 0, 0, 0.4039]], "relaxed_in": "r²SCAN", "starting_structure": "a calculated one from the Alexandria database"}, "values": {"plasma_frequency_eV": 5.08, "rms_fermi_velocity_1e5_m_per_s": 5.32, "resistivity_times_mean_free_path_1e-16_ohm_m2": 10.9, "lowest_plasma_frequency_eV": 4.91, "highest_plasma_frequency_eV": 5.4, "resistivity_times_mean_free_path_along_best_axis_1e-16_ohm_m2": 10.3, "resistivity_times_mean_free_path_along_worst_axis_1e-16_ohm_m2": 11.2}, "ground_state": {"method": "r²SCAN", "program": "dft", "energy_above_hull_meV_per_atom": 22, "magnetic_order": "none"}, "notes_on_the_results": {"notes": ["The plasma frequency is 4.91 eV in the ab plane and 5.40 along c, with a root mean square of 5.08. On their own k-mesh, these sums have 0.42 states per eV and atom at the Fermi level.", "The resistivity times λ is 11.2 × 10⁻¹⁶ Ω m² in the ab plane and 10.3 along c, with a harmonic mean of 10.9."]}, "run_times": {"this_property": ["r²SCAN single point with band energies (10 atoms, 392 k-points, bands at 77 k-points): 21 s on 4 vCPUs (AMD EPYC).", "r²SCAN single point with band energies, 4 runs (10 atoms, 392 k-points): from 10 s (bands at 180 k-points) to 18 s (bands at 429 k-points) on 16 vCPUs (AMD EPYC), summing to 59 s.", "BoltzTraP2, band interpolation and Boltzmann transport, 3 runs (10 atoms, 12 bands): from 6 s (77 irreducible k-points) to 9 s (429 irreducible k-points) on 4 vCPUs (AMD EPYC), summing to 21 s.", "Together these used 19 vCPU-minutes."]}}